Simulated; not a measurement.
{"formula": "ScAu4In", "space_group": "C2/m", "property": "plasma frequency and Fermi velocity", "method": {"name": "r²SCAN", "program": "The DFT code and BoltzTraP2 26.3.1", "known_error": "In our tests on 28 metals, its plasma frequencies missed the measured ones by 13% in the median and were mostly too high, most of all in the magnets Fe and FeSn, at 1.7 and 2.6 times the measured."}, "notes": ["BoltzTraP2 interpolated the bands from 523 irreducible k-points. The sums over the Fermi surface are at 300 K, without spin–orbit coupling. The plasma frequency is Drude's, unscreened. All electrons are taken to have one mean free path λ, which isn't calculated. Correlations that make electrons heavier are left out."], "values": {"plasma_frequency_eV": 4.95, "rms_fermi_velocity_1e5_m_per_s": 7.42, "resistivity_times_mean_free_path_1e-16_ohm_m2": 15.5, "lowest_plasma_frequency_eV": 4.72, "highest_plasma_frequency_eV": 5.31, "resistivity_times_mean_free_path_along_best_axis_1e-16_ohm_m2": 13.3, "resistivity_times_mean_free_path_along_worst_axis_1e-16_ohm_m2": 17.1}, "structure": {"cell": {"a": 9.283, "b": 3.714, "c": 6.963, "beta": 110.75}, "sites": [["Sc", "2a", 0, 0, 0], ["Au", "4i", 0.3351, 0, 0.6769], ["Au", "4i", 0.3354, 0, 0.1576], ["In", "2c", 0, 0, 0.5]], "relaxed_in": "r²SCAN", "starting_structure": "a calculated one from the Alexandria database"}, "ground_state": {"method": "r²SCAN", "program": "dft", "energy_above_hull_meV_per_atom": 19, "magnetic_order": "none"}, "notes_on_the_results": {"notes": ["The plasma frequency is 5.31 eV at 7° from c, 4.80 along b and 4.72 at 7° from the normal to the bc plane, with a root mean square of 4.95. On their own k-mesh, these sums have 0.32 states per eV and atom at the Fermi level.", "The resistivity times λ is 13.3 × 10⁻¹⁶ Ω m² at 11° from c, 16.8 along b and 17.1 at 11° from the normal to the bc plane, with a harmonic mean of 15.5."]}, "run_times": {"this_property": ["r²SCAN single point with band energies, 3 runs (6 atoms, 480 k-points): from 10 s (bands at 523 k-points) to 12 s (bands at 320 k-points) on 16 vCPUs (AMD EPYC), summing to 33 s.", "BoltzTraP2, band interpolation and Boltzmann transport, 2 runs (6 atoms, 3 bands): 8 s (209 irreducible k-points) and 9 s (523 irreducible k-points) on 4 vCPUs (Intel Xeon).", "Together these used 9.9 vCPU-minutes."]}}